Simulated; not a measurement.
{"reaction": "Cr(dmamp)3 → Cr(dmamp)2 + dmamp", "what": "Loss of dmamp from tris(1-dimethylamino-2-methyl-2-propoxo)chromium as a radical, in the gas", "ligands": {"dmamp": "1-dimethylamino-2-methyl-2-propoxo"}, "about": "Each species is calculated as one uncharged molecule in vacuum, in its lowest form found, whatever its form in a real solid, liquid or vapour. Molecules are chosen to fill series, and some have never been made.", "series": ["Loss of dmamp from M(dmamp)3 as a radical, in the gas", "Loss of X from CrX3 as a radical, in the gas"], "method": {"program": "The DFT code, in Gaussian basis sets, with all electrons and scalar relativity (X2C).", "structures": "Shapes, conformers and spins were searched with the learned potential OrbMol-v2. The lowest few of each spin were then relaxed in PBE0-D3(BJ), which also gave the harmonic vibrations. That used x2c-TZVPPall on C and H, and the energies' basis on other atoms.", "energies": "Single points on those structures, each with a search for lower electronic states, in x2c-TZVPPall (quadruple zeta from K on) with added diffuse functions, and with no counterpoise correction. Open shells are unrestricted, and so is a singlet where that lowers it. Each species has the spin that is lowest in ωB97M-V, which is the main method. ωB97M(2) is a double hybrid. Its second-order term can fail badly for a partly filled d shell, above all in the first row.", "thermal_terms": "An ideal gas at 1 bar, of rigid rotors with PBE0-D3(BJ)'s unscaled harmonic vibrations. The entropy of modes under about 100 cm⁻¹ is damped by Grimme's formula. Only one conformer counts, so entropies and free energies of floppy molecules are rough. All the methods share these terms, and the spin–orbit shift.", "charges_and_bond_orders": "Intrinsic charges and spin populations come from the DFT code's own form of intrinsic atomic orbitals, and bond orders are Wiberg–Mayer indices in similar orbitals.", "spin_orbit_coupling": "Only degenerate radicals' first-order lowering is counted, from their PBE0 orbitals, or for a free atom from the DFT code's built-in PBE atom."}, "check_against_measurements": "This reaction counts as unchecked, as the check had too few cases like it. On 30 measured transition metals' bond enthalpies (nearly all to F, Cl or methyl, and none of them to Zr or Hf), ωB97M-V is off by a mean of 18 kJ/mol (4.8%), and passes the marks that were set beforehand.", "check_of_the_search": "Of 139 random reactions that were searched again, with 2.5 times the effort and other random starts, 0 of 263 species and 2 of 32 saddles came out over 4 kJ/mol lower. The largest fall in a barrier was 41 kJ/mol (13%). The reaction enthalpies moved by a mean of 0.1 kJ/mol (0.04%). That leaves out 1 whose repeat hadn't ended.", "products_less_reactants": {"enthalpy_at_298_K_kJ_per_mol": {"ωB97M-V": 297.0, "PBE0-D3(BJ)": 261.0, "r²SCAN-D4": 277.6, "ωB97M(2)": 312.9}, "agreement": "The 4 values agree on its sign. They span 52 kJ/mol, or 17% of ωB97M-V's.", "its_parts_kJ_per_mol": {"ωB97M-V electronic energy": 313.7, "spin–orbit shift": 0.0, "PBE0-D3(BJ) zero-point energy": -22.2, "heating to 298 K": 5.5}, "PBE0-D3(BJ)_entropy_at_298_K_J_per_mol_K": 261, "ωB97M-V_Gibbs_energy_at_1_bar_kJ_per_mol": {"298 K": 219, "500 K": 167, "700 K": 116}, "D3(BJ)_dispersion's_part_of_PBE0's_value_kJ_per_mol": 62.8}, "the_broken_bond_in_PBE0-D3(BJ)": {"ligand": "dmamp", "binds": "by 2 of its 2 possible donor atoms", "distances_Å": {"Cr–O": 1.925, "Cr–N": 2.277}, "sum_of_those_bonds'_orders": 0.76, "ligand's_intrinsic_charge_e": -0.51, "ligand's_Bader_charge_e": -0.64, "electronic_energy_to_part_the_unrelaxed_fragments_kJ_per_mol": 496, "their_relaxation_afterwards_kJ_per_mol": {"the rest": -174, "the ligand": -44}}, "ceilings_on_the_rate": {"method": "A rough ceiling, as no path was searched: the equilibrium constant, times the rate at which the two products would rejoin if every collision of hard spheres 5 Å across did so, and at most kT/h. A barrier to rejoining, a change of spin or the need to line up makes the real rate lower, perhaps by powers of ten. It's the forward rate alone, in the high-pressure limit, so a small molecule at a reactor's pressure can be far slower, and a surface far faster. The rates aren't checked against measurements, and an error of 10 kJ/mol changes one 8-fold at 300 °C. The methods share their entropies, whose error can be tenfold too, and isn't in the spread.", "200 °C": {"log10_of_the_rate_per_s": {"ωB97M-V": -9.6, "PBE0-D3(BJ)": -5.6, "r²SCAN-D4": -7.4, "ωB97M(2)": -11.3}, "spread_across_methods_in_powers_of_ten": 5.7, "in_ωB97M-V": {"set_by": "the products' parting", "ΔH_kJ_per_mol": 296, "log10_of_the_prefactor_of_exp(−ΔH/RT)_per_s": 23.2}}, "300 °C": {"log10_of_the_rate_per_s": {"ωB97M-V": -3.9, "PBE0-D3(BJ)": -0.6, "r²SCAN-D4": -2.2, "ωB97M(2)": -5.4}, "spread_across_methods_in_powers_of_ten": 4.7, "in_ωB97M-V": {"set_by": "the products' parting", "ΔH_kJ_per_mol": 296, "log10_of_the_prefactor_of_exp(−ΔH/RT)_per_s": 23.0}}, "400 °C": {"log10_of_the_rate_per_s": {"ωB97M-V": 0.0, "PBE0-D3(BJ)": 2.8, "r²SCAN-D4": 1.5, "ωB97M(2)": -1.2}, "spread_across_methods_in_powers_of_ten": 4.0, "in_ωB97M-V": {"set_by": "the products' parting", "ΔH_kJ_per_mol": 295, "log10_of_the_prefactor_of_exp(−ΔH/RT)_per_s": 22.9}}}, "species": [{"species": "Cr(dmamp)3", "name": "tris(1-dimethylamino-2-methyl-2-propoxo)chromium", "formula": "C18H42CrN3O3", "spin": "quartet", "⟨S²⟩_in_ωB97M-V": 3.771, "spins_tried": ["doublet", "quartet"], "starts_relaxed": {"by the learned potential": 38, "by DFT, until clearly higher": 3}, "in_PBE0-D3(BJ)": {"bonds_to_the_centre": [{"ligand": "dmamp", "count": 1, "binds": "by 2 of its 2 possible donor atoms", "distances_Å": {"Cr–O": 1.893, "Cr–N": 2.294}, "sum_of_those_bonds'_orders": 0.87, "ligand's_intrinsic_charge_e": -0.43}, {"ligand": "dmamp", "count": 1, "binds": "by 2 of its 2 possible donor atoms", "distances_Å": {"Cr–O": 1.925, "Cr–N": 2.277}, "sum_of_those_bonds'_orders": 0.76, "ligand's_intrinsic_charge_e": -0.51}, {"ligand": "dmamp", "count": 1, "binds": "by 2 of its 2 possible donor atoms", "distances_Å": {"Cr–O": 1.909, "Cr–N": 2.21}, "sum_of_those_bonds'_orders": 0.87, "ligand's_intrinsic_charge_e": -0.46}], "angles_degrees": {"N–Cr–N": [98, 104, 157], "N–Cr–O": [76, 80, 81, 82, 86, 89, 97, 99, 174], "O–Cr–O": [96, 97, 166]}, "centre's_charge_e": {"intrinsic": 1.41, "Bader": 1.82}, "centre's_intrinsic_spin_population": 2.95, "dipole_moment_D": 3.18, "highest_filled_level_eV": -5.12, "orbital_gap_eV": 4.72, "zero_point_energy_kJ_per_mol": 1588.1, "entropy_at_298_K_J_per_mol_K": 770, "strongest_harmonic_infrared_bands_[cm⁻¹,km/mol]": [[643, 196], [1238, 201], [3013, 207], [3019, 248], [3120, 144]], "atoms_Å": "Cr 0.000 0.000 0.000; O -1.414 0.286 -1.225; C -1.300 1.239 -2.227; C -0.854 0.595 -3.541; C -2.664 1.896 -2.441; C -0.232 2.265 -1.813; N 0.036 2.266 -0.360; C -1.090 2.817 0.399; C 1.178 3.160 -0.181; H 0.078 0.054 -3.374; H -1.618 -0.102 -3.891; H -0.697 1.345 -4.322; H -3.396 1.124 -2.687; H -2.634 2.616 -3.262; H -3.009 2.412 -1.544; H -0.505 3.283 -2.127; H 0.712 1.998 -2.286; H -1.326 3.831 0.051; H -0.830 2.845 1.456; H -1.952 2.170 0.289; H 1.404 3.307 0.873; H 2.050 2.756 -0.691; H 0.955 4.145 -0.609; O 1.411 -0.187 -1.296; C 2.727 -0.366 -0.905; C 3.119 -1.843 -1.016; C 3.654 0.422 -1.834; C 2.917 0.199 0.518; N 1.787 -0.117 1.407; C 2.039 -1.360 2.133; C 1.607 0.906 2.439; H 4.131 -2.036 -0.651; H 3.069 -2.140 -2.066; H 2.425 -2.480 -0.472; H 4.706 0.315 -1.554; H 3.529 0.060 -2.856; H 3.398 1.483 -1.821; H 2.961 1.284 0.434; H 3.864 -0.127 0.970; H 1.183 -1.583 2.766; H 2.216 -2.185 1.455; H 2.924 -1.244 2.772; H 0.724 0.652 3.022; H 2.490 0.965 3.089; H 1.443 1.875 1.985; O -1.084 0.018 1.571; C -2.214 -0.792 1.609; C -3.485 0.043 1.443; C -2.280 -1.488 2.970; C -2.174 -1.797 0.429; N -0.795 -2.061 -0.043; C -0.201 -3.119 0.768; C -0.828 -2.545 -1.429; H -3.549 0.780 2.246; H -3.455 0.561 0.484; H -4.384 -0.579 1.472; H -1.386 -2.081 3.166; H -2.349 -0.730 3.752; H -3.152 -2.143 3.049; H -2.661 -2.747 0.683; H -2.696 -1.352 -0.412; H 0.794 -3.358 0.400; H -0.814 -4.027 0.702; H -0.142 -2.819 1.807; H -1.376 -3.494 -1.487; H -1.305 -1.794 -2.049; H 0.193 -2.692 -1.778"}}, {"species": "Cr(dmamp)2", "name": "bis(1-dimethylamino-2-methyl-2-propoxo)chromium", "formula": "C12H28CrN2O2", "spin": "quintet", "⟨S²⟩_in_ωB97M-V": 6.012, "spins_tried": ["singlet", "triplet", "quintet"], "starts_relaxed": {"by the learned potential": 46, "by DFT, until clearly higher": 7}, "in_PBE0-D3(BJ)": {"bonds_to_the_centre": [{"ligand": "dmamp", "count": 2, "binds": "by 2 of its 2 possible donor atoms", "distances_Å": {"Cr–O": 1.93, "Cr–N": 2.121}, "sum_of_those_bonds'_orders": 0.78, "ligand's_intrinsic_charge_e": -0.54}], "angles_degrees": {"N–Cr–N": [179], "N–Cr–O": [85, 95], "O–Cr–O": [178]}, "centre's_charge_e": {"intrinsic": 1.08, "Bader": 1.36}, "centre's_intrinsic_spin_population": 3.97, "dipole_moment_D": 0.25, "highest_filled_level_eV": -4.52, "orbital_gap_eV": 4.2, "zero_point_energy_kJ_per_mol": 1051.9, "entropy_at_298_K_J_per_mol_K": 621, "strongest_harmonic_infrared_bands_[cm⁻¹,km/mol]": [[649, 157], [1233, 167], [3006, 172], [3017, 163], [3038, 133]], "atoms_Å": "Cr 0.000 0.000 0.000; O -1.331 -1.374 0.260; C -1.184 -2.475 -0.570; C -1.830 -3.701 0.070; C -1.866 -2.215 -1.918; C 0.324 -2.774 -0.719; N 1.125 -1.546 -0.919; C 2.422 -1.634 -0.243; C 1.362 -1.247 -2.332; H -1.709 -4.601 -0.540; H -2.897 -3.516 0.204; H -1.392 -3.880 1.054; H -1.695 -3.018 -2.641; H -2.941 -2.121 -1.755; H -1.527 -1.272 -2.353; H 0.539 -3.502 -1.512; H 0.648 -3.209 0.228; H 2.270 -1.838 0.816; H 3.037 -2.435 -0.673; H 2.935 -0.678 -0.345; H 1.994 -2.020 -2.789; H 0.422 -1.205 -2.875; H 1.858 -0.280 -2.407; O 1.360 1.357 -0.196; C 0.885 2.657 -0.113; C 2.006 3.595 0.327; C 0.373 3.120 -1.482; C -0.210 2.706 0.974; N -1.133 1.552 0.898; C -2.336 1.838 0.114; C -1.548 1.105 2.230; H 2.806 3.571 -0.414; H 2.419 3.258 1.280; H 1.665 4.628 0.436; H -0.339 2.404 -1.896; H 1.216 3.167 -2.174; H -0.100 4.106 -1.445; H 0.304 2.633 1.934; H -0.776 3.646 0.969; H -2.912 0.919 0.008; H -2.068 2.203 -0.874; H -2.949 2.600 0.612; H -2.152 0.204 2.125; H -2.126 1.883 2.745; H -0.669 0.867 2.828"}}, {"species": "dmamp", "name": "1-dimethylamino-2-methyl-2-propoxyl radical", "formula": "C6H14NO", "smiles": "CN(C)CC(C)(C)[O]", "spin": "doublet", "⟨S²⟩_in_ωB97M-V": 0.758}], "run_times": ["search over shapes, conformers and spins, with the learned potential OrbMol-v2, 3 runs (22 to 67 atoms): 70 to 634 s each on 4 vCPUs (AMD EPYC, Intel Xeon).", "PBE0-D3(BJ) relaxations and vibrations, in the DFT code (67 atoms): 4,555 s on 32 vCPUs (AMD EPYC).", "single points in four functionals, with PBE0's charges and bond orders, in the DFT code (67 atoms): 1,449 s on 32 vCPUs (AMD EPYC).", "PBE0-D3(BJ) relaxations and vibrations, in the DFT code (45 atoms): 9,408 s on 16 vCPUs (AMD EPYC).", "single points in four functionals, with PBE0's charges and bond orders, in the DFT code (45 atoms): 741 s on 16 vCPUs (AMD EPYC).", "PBE0-D3(BJ) relaxations and vibrations, in the DFT code (22 atoms): 129 s on 8 vCPUs (AMD EPYC).", "single points in four functionals, with PBE0's charges and bond orders, in the DFT code (22 atoms): 93 s on 8 vCPUs (AMD EPYC).", "PBE0-D3(BJ) single points of the two unrelaxed fragments, in the DFT code (45 atoms): 83 s on 16 vCPUs (AMD EPYC)."]}